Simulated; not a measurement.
{"formula": "La2SnSi2", "space_group": "Cmmm", "property": "plasma frequency and Fermi velocity", "method": {"name": "r²SCAN", "program": "The DFT code and BoltzTraP2 26.3.1", "known_error": "In our tests on 28 metals, its plasma frequencies missed the measured ones by 13% in the median and were mostly too high, most of all in the magnets Fe and FeSn, at 1.7 and 2.6 times the measured."}, "notes": ["BoltzTraP2 interpolated the bands from 302 irreducible k-points. The sums over the Fermi surface are at 300 K, without spin–orbit coupling. The plasma frequency is Drude's, unscreened. All electrons are taken to have one mean free path λ, which isn't calculated. Correlations that make electrons heavier are left out."], "caution": "The crystal's structure or ground state is in some doubt; see the notes after the results.", "structure": {"cell": {"a": 3.927, "b": 14.586, "c": 4.453}, "sites": [["La", "4i", 0, 0.1313, 0], ["Sn", "2c", 0.5, 0, 0.5], ["Si", "4j", 0, 0.2962, 0.5]], "relaxed_in": "r²SCAN", "starting_structure": "a calculated one from the Alexandria database"}, "values": {"plasma_frequency_eV": 3.85, "rms_fermi_velocity_1e5_m_per_s": 5.15, "resistivity_times_mean_free_path_1e-16_ohm_m2": 18.4, "lowest_plasma_frequency_eV": 3.37, "highest_plasma_frequency_eV": 4.52, "resistivity_times_mean_free_path_along_best_axis_1e-16_ohm_m2": 13.9, "resistivity_times_mean_free_path_along_worst_axis_1e-16_ohm_m2": 23.9}, "ground_state": {"method": "r²SCAN", "program": "dft", "energy_above_hull_meV_per_atom": 8, "magnetic_order": "none"}, "notes_on_the_results": {"notes": ["The plasma frequency is 4.52 eV along c, 3.55 along a and 3.37 along b, with a root mean square of 3.85. On their own k-mesh, these sums have 0.54 states per eV and atom at the Fermi level.", "The resistivity times λ is 13.9 × 10⁻¹⁶ Ω m² along c, 20.4 along a and 23.9 along b, with a harmonic mean of 18.4.", "The remaining notes are on the crystal's structure and ground state.", "Learned potentials relaxed some other structures of this formula and put them higher, and DFT didn't calculate them, so one may still be lower."]}, "run_times": {"this_property": ["r²SCAN single point with band energies (5 atoms, 400 k-points, bands at 116 k-points): 19 s on 4 vCPUs (AMD EPYC).", "r²SCAN single point with band energies, 2 runs (5 atoms, 400 k-points): 8 s (bands at 302 k-points) and 9 s (bands at 320 k-points) on 16 vCPUs (AMD EPYC).", "BoltzTraP2, band interpolation and Boltzmann transport, 2 runs (5 atoms, 4 bands): 8 s (116 irreducible k-points) and 9 s (302 irreducible k-points) on 4 vCPUs (AMD EPYC).", "Together these used 6.9 vCPU-minutes."]}}